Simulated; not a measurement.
{"series": "Al(C2H5)3* → Al(C2H5)2* + C2H5* on IrAl(110)", "what_changes": "the layer that covers the face", "about": "These values are gathered from the members' own records, and the series may have further members that aren't given here. A pair of members is compared in the methods that have both. The methods disagree on it if two put it in opposite orders, each by more than any stated margin, and it's otherwise too close to tell if one is within that margin. Signs are counted likewise. A percentage is null where the mean size is within the margin. Agreement between methods doesn't show that they're right.", "quantities": [{"quantity": "the top above the free molecule, in eV", "methods_and_checks": ["Plane-wave PAW DFT. rev-vdW-DF2 made the structures and vibrations, from starts that learned potentials proposed, and r²SCAN+rVV10, optB88-vdW and RPBE are single points on those structures. optB88-vdW is close kin to rev-vdW-DF2, so their agreement shows little. RPBE has no dispersion, so it binds large fragments too weakly, to the slab and to each other. A star marks what is adsorbed. Energies are electronic, with no zero-point energy unless they say so. PET-MAD ran with D3 dispersion. A covered cell keeps its whole layer, and no barrier to getting through that is counted. Against 15 barriers of small molecules on Ru, Rh, Ir and NiAl, derived from measurements (three are those of functionals that match molecular beams, one of them RPBE), the mean absolute error was 0.41 eV (46% of the mean size) in rev-vdW-DF2, 0.50 (55%) in r²SCAN+rVV10, 0.35 (39%) in optB88-vdW and 0.16 (18%) in RPBE. On average rev-vdW-DF2 put the 7 from the gas 0.56 eV (77%) too low, the 5 splittings on the surface 0.29 eV (31%) too low and the 3 recombinations 0.28 eV (22%) too high. In rev-vdW-DF2, 29 differences between them of over 0.2 eV (0.87 on average) were 58% off, and 86% had the right sign. So rev-vdW-DF2 missed our pass mark (0.2 eV and 25%, with differences under 50% off and 85% right in sign). RPBE met it. Trends between faces are barely tested. No measured case had a halogen, a precursor or a large ligand, or was on Mo or a silicide. That check is of clean faces. Among spectators only two values were checked, water's binding among O on Ru and CO's barrier to burning among O on Rh (with 0.44 of a layer, against the measured 0.5), and the mean absolute error was 0.18 eV (20% of the mean size) in rev-vdW-DF2, 0.33 (37%) in r²SCAN+rVV10, 0.18 (21%) in optB88-vdW and 0.27 (30%) in RPBE. These are too few for a pass."], "members": [{"member": "CH2CHCH2*, 3 in the cell, or 2.9 a nm²", "note": "In DFT a rough band between a minimum of the reactants and one of the products showed no saddle above both, so the top is the highest minimum on it. Its own record lists doubts. ", "rev-vdW-DF2": 0.02, "r²SCAN+rVV10": -0.41, "optB88-vdW": 0.11, "RPBE": 2.47}, {"member": "PF3*, 3 in the cell, or 2.9 a nm²", "note": "Its own record lists doubts.", "rev-vdW-DF2": -0.87, "r²SCAN+rVV10": -1.24, "optB88-vdW": -1.02, "RPBE": 1.38}, {"member": "Al*, 4 in the cell, or 3.9 a nm²", "note": "In DFT a rough band between a minimum of the reactants and one of the products showed no saddle above both, so the top is the highest minimum on it.", "rev-vdW-DF2": -1.75, "r²SCAN+rVV10": -1.99, "optB88-vdW": -1.87, "RPBE": -0.91}, {"member": "C2H5*, 4 in the cell, or 3.9 a nm²", "note": "Its own record lists doubts.", "rev-vdW-DF2": -0.86, "r²SCAN+rVV10": -1.19, "optB88-vdW": -0.92, "RPBE": 1.71}, {"member": "Cl*, 7 in the cell, or 6.8 a nm²", "note": "The saddle's mode hardly changes the reacting Al–C distance, so it's mainly another motion, such as a turn, a slide or an approach to the slab. Its own record lists doubts.", "rev-vdW-DF2": -0.99, "r²SCAN+rVV10": -1.04, "optB88-vdW": -1.17, "RPBE": 0.56}, {"member": "F*, 10 in the cell, or 9.8 a nm²", "note": "Its own record lists doubts. ", "rev-vdW-DF2": -2.33, "r²SCAN+rVV10": -3.1, "optB88-vdW": -2.23, "RPBE": -0.13}, {"member": "Ir*, 16 in the cell, or 15.6 a nm²", "note": "On the lowest proposed path DFT found no saddle, and its start relaxed straight to the products. Its own record lists doubts.", "r²SCAN+rVV10": -3.6, "optB88-vdW": -3.2, "RPBE": -1.38}]}]}